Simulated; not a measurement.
{"formula": "YNiBC", "space_group": "P4/nmm", "property": "Seebeck coefficient against doping and temperature", "of": {"carriers": "holes"}, "method": {"name": "Boltzmann equation at a constant relaxation time, on HSE06's bands with spin–orbit coupling, as our own script fitted them to its levels and r²SCAN's", "program": "The DFT code and BoltzTraP2 26.3.1", "known_error": "In our tests on five undoped semimetals at 300 K, it had the wrong sign in two, and missed the measured coefficients by 8 to 79 μV/K, while it gave another, Fe₂VAl, a false gap of about 1 eV. In later tests with the DFT code on ScAs and WSi₂, whose bands overlap by over 1 eV, it had the right signs, and missed their small coefficients by up to 7 μV/K. Our only test on a doped crystal whose bands overlap by over 0.1 eV in r²SCAN was Cu₃SbSe₄, which is really a semiconductor, and there it missed measured coefficients by up to 370 μV/K."}, "notes": ["Each mass is that of one parabolic band with as many holes and the same conductivity or Seebeck coefficient. Those are of the holes alone, and count the undoped crystal's own among them. The Seebeck mass is null where no such band was found.", "The values without an axis are for grains of all orientations side by side.", "While one sign of carrier conducts, the coefficient depends on how the relaxation time changes with energy, and not on its length. The second set of values has scattering in proportion to the density of states, which in doped crystals missed measurements by more, nearly always falling short, and sometimes had the wrong sign. Among undoped semimetals it had the measured sign in CoSi, NbP, NbAs, TaAs and ScAs, but on r²SCAN's bands not in Fe₂VAl.", "Doping only moves the Fermi level in the static crystal's bands, which is crude at 10²¹ per cm³. Phonon drag and polarons are left out, and whether the crystal can be so doped or so heated isn't calculated."], "caution": "Some of these results are doubtful; see the notes after them.", "structure": {"origin_choice": 2, "cell": {"a": 3.574, "c": 7.541}, "sites": [["Y", "2c", 0.25, 0.25, 0.3343], ["Ni", "2a", 0.75, 0.25, 0], ["B", "2c", 0.25, 0.25, 0.8562], ["C", "2c", 0.25, 0.25, 0.6582]], "relaxed_in": "r²SCAN", "starting_structure": "a calculated one from the Materials Project"}, "values": {"net_doping_per_cm3": [1e+18, 1e+19, 1e+20, 1e+21], "seebeck_coefficient_microvolt_per_K": {"300 K": [-3, -3, -3, -3], "600 K": [-7, -7, -7, -7], "900 K": [-9, -9, -10, -10]}, "seebeck_coefficient_with_scattering_by_density_of_states_microvolt_per_K": {"300 K": [9, 9, 8, 6], "600 K": [18, 18, 17, 12], "900 K": [23, 23, 23, 17]}, "seebeck_coefficient_by_axis_microvolt_per_K": {"a": {"300 K": [-2, -2, -2, -2], "600 K": [-5, -5, -5, -5], "900 K": [-8, -8, -8, -7]}, "c": {"300 K": [-6, -6, -6, -8], "600 K": [-10, -10, -11, -14], "900 K": [-14, -14, -15, -19]}}, "conductivity_over_relaxation_time_1e18_per_ohm_m_s": {"300 K": [290, 290, 290, 270], "600 K": [290, 290, 290, 270], "900 K": [290, 290, 280, 270]}, "conductivity_over_relaxation_time_by_axis_1e18_per_ohm_m_s": {"a": {"300 K": [320, 320, 320, 310], "600 K": [320, 320, 320, 310], "900 K": [320, 320, 320, 310]}, "c": {"300 K": [230, 230, 230, 210], "600 K": [230, 230, 230, 210], "900 K": [220, 220, 220, 210]}}, "undoped_seebeck_coefficient_microvolt_per_K": {"300 K": -3, "600 K": -7, "900 K": -9}, "undoped_seebeck_coefficient_with_scattering_by_density_of_states_microvolt_per_K": {"300 K": 9, "600 K": 18, "900 K": 23}, "undoped_seebeck_coefficient_by_axis_microvolt_per_K": {"a": {"300 K": -2, "600 K": -5, "900 K": -8}, "c": {"300 K": -6, "600 K": -10, "900 K": -14}}, "undoped_conductivity_over_relaxation_time_1e18_per_ohm_m_s": {"300 K": 290, "600 K": 290, "900 K": 290}, "undoped_conductivity_over_relaxation_time_by_axis_1e18_per_ohm_m_s": {"a": {"300 K": 320, "600 K": 320, "900 K": 320}, "c": {"300 K": 230, "600 K": 230, "900 K": 220}}, "undoped_carriers_of_each_sign_per_cm3": {"300 K": 2.4e+21, "600 K": 2.4e+21, "900 K": 2.4e+21}, "fermi_level_below_the_valence_band_top_eV": {"300 K": [0.69, 0.69, 0.7, 0.79], "600 K": [0.69, 0.69, 0.7, 0.79], "900 K": [0.7, 0.7, 0.71, 0.8]}, "conductivity_mass_in_electron_masses": {"300 K": [0.37, 0.37, 0.37, 0.43], "600 K": [0.37, 0.37, 0.38, 0.43], "900 K": [0.38, 0.38, 0.39, 0.44]}, "seebeck_mass_in_electron_masses": {"300 K": [null, null, null, null], "600 K": [null, null, null, null], "900 K": [0.15, 0.15, 0.14, null]}, "overlap_of_these_bands_eV": 1.66}, "ground_state": {"method": "r²SCAN", "program": "dft", "energy_above_hull_meV_per_atom": 0, "magnetic_order": "none"}, "notes_on_the_results": {"notes": ["The bands are r²SCAN's, corrected by a fit to HSE06's own levels at 87 k-points. Near the edges the fit misses a point that is left out of it by about 26 meV, on average.", "The bands have an overlap of 1.66 eV, against an overlap of 1.28 eV in r²SCAN with spin–orbit coupling. A narrow gap or an overlap can change much with the method, and these results with it.", "Within 0.3 eV of their top, the valence bands have maxima at a point near k = (0.08, 0.08, 0.21) (8 valleys) and at Γ (one valley, 0.20 eV lower). Here k is in the reciprocal axes of the conventional cell. Near the conduction band's bottom the fit misses one of HSE06's own levels by 32 meV. Valleys with a barrier of under 15 meV between them count as one.", "BoltzTraP2 interpolated the bands from 749 k-points that symmetry leaves distinct, and misses further points in and around the overlap by about 6 meV.", "If the real crystal has a gap, even HSE06 may leave it too narrow or closed, since the structure was relaxed without one, which can move the bonds that set it.", "The undoped crystal's own electrons and holes change the coefficient by 10 μV/K or more up to 10²¹ per cm³ at 300 K, up to 10²¹ at 600 K and up to 10²¹ at 900 K, and the second set's often at heavier doping and lower temperature too. Those values, of which some even have their sign reversed, hang on the overlap, and on giving electrons and holes the same relaxation time.", "The undoped values hang on the overlap, and the coefficient above all on the assumption that electrons and holes have the same relaxation time. At 300, 600 and 900 K the two sets disagree even in its sign, so the bands alone don't settle it.", "No doping that was calculated gives the coefficient the carriers' own sign, so they have no power factor."]}, "run_times": {"this_property": ["r²SCAN+SOC single point with band energies, 11 runs (8 atoms, 512 k-points): from 9 s (bands at 4 k-points) to 18 s (bands at 126 k-points) on 16 vCPUs (AMD EPYC), summing to 2.5 min.", "Gaussian-process model of a hybrid's correction to the bands, 5 runs: 1 to 2 s each on 4 vCPUs (AMD EPYC), summing to 9 s.", "HSE06+SOC single point with band energies, 4 runs (8 atoms, 64 k-points, light settings): from 4.2 min to 5.7 min (both of those: bands at 17 k-points) on 16 vCPUs (AMD EPYC), summing to 21 min.", "BoltzTraP2, band interpolation and Boltzmann transport (8 atoms, 13 bands, 749 irreducible k-points): 34 s on 4 vCPUs (AMD EPYC).", "BoltzTraP2, band interpolation and search for valleys (8 atoms, 13 bands, 749 irreducible k-points): 27 s on 4 vCPUs (AMD EPYC).", "Together these used 6.3 vCPU-hours."]}}